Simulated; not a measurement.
{"what": "Modifying a surface, as before an etch: added F, on bare 4H-SiC(11-20)", "coverage": "8 F atoms in the cell, which is 7.5 per nm², or 4 for each (1×1) cell of the unreconstructed face", "series": "The coverage changes, through 2, 4, 8, 12, 16, 20, 24 and 32 in the cell.", "method": "Plane-wave PAW DFT in our DFT code, with a smooth cutoff centred on 570 eV, a Γ-centred 3×3 mesh, a dipole correction, and Gaussian smearing of 0.02 eV, extrapolated to zero. Slabs and gases were relaxed in r²SCAN+rVV10. RPBE, rev-vdW-DF2 and HSE06 are single points on the r²SCAN+rVV10 structures and lattice, and of those only rev-vdW-DF2 has dispersion. The cell keeps the untreated lattice, so a modified layer can be strained. Energies have no zero-point, thermal or spin–orbit terms, and none is a barrier. Each slab's energy had a search for lower electronic states, spin-polarised ones included (a lighter one in HSE06). Each gas is the lowest of a few shapes, in each functional's own lowest spin, which needn't be the measured ground state.", "starting_surface": "C₅₆Si₅₆, over 107.2 Å². The slab was cut from the bulk crystal, with 7 atomic layers and a bare, relaxed back. The lowest 3 are held. The best arrangements from annealing with the learned potential PET-MAD-S were at most 0.01 eV lower in DFT.", "search": "Basin hopping with short anneals, on the learned potentials PET-MAD-XS and PET-MAD-S (1.6), which have no spin, tried 8,157 structures, with the added atoms on the surface, in its bonds and beneath it. From the lowest, 200 more were tried on another learned potential. The lowest structures at a neighbouring coverage (after a further search) and with other added elements were also tried here, first on a learned potential. The surface's own atoms could move, but none was added or lost. A structure didn't count if a molecule had come off, if two like added atoms had bonded, if one lay among the held atoms, or if it stood over 6 Å above the starting top. DFT calculated 21 of them and relaxed 16, with PET-MAD-S choosing the optimiser's steps. DFT ranked them without spin, apart from the few that had a search for lower states, and then tried 8 of the others again with spin. The lowest in this cell needn't be the real surface's form, nor one that it can reach.", "known_errors": "This kind's check against measurements passed for structures, and missed for energies and levels. In r²SCAN+rVV10, 25 bond lengths of adatoms on metals, Si and Ge were off by a mean 1.3% (0.03 Å), and the commonest site was right in all 30 layers, though for I on Ni(100) the lowest structure was a rebuilt one, and not the measured overlayer. It overbound H, O, Cl and I on metals by a mean 12% of the bond to the free atom (0.41 eV in 14 cases, against a mark of 8%), and by 28% in the four with a halogen. On those 14, rev-vdW-DF2 erred by 12% and RPBE by 5%. They take the lowest calculated coverage, which can be below the measured one. In r²SCAN+rVV10, eight changes of a work function, ionisation energy or electron affinity were off by a mean 38% (0.51 eV, against a mark of 25%), and 11 of 12 measured signs were right. The largest error was 87% (2.6 eV), for O on diamond, where the search found a rebuilt layer that the real surface needn't have. No binding energy was checked on a semiconductor. Against nine measured enthalpies of reactions among main-group gases, the bare electronic energies were off by a mean 2% (0.16 eV) in r²SCAN+rVV10, 8% in RPBE, 5% in rev-vdW-DF2 and 2% in HSE06. Against four of tungsten's fluorides, which also lack spin–orbit coupling, r²SCAN+rVV10 overbound by a mean 7% (0.9 eV). Removal energies haven't been checked against measurements, and aren't etch rates. They can jump by several eV between coverages, with how well the hole heals. Of about 1,600 whose remaining atoms another calculation also reached, a fifth were over 10% lower with the rest in its lowest known form. RPBE's removal energies can be far below the others'. In one test each on Si, TiN and HfO₂, relaxing the slabs in RPBE at its own volume raised them by 1, 5 and 19% (up to 0.65 eV), which closed under a fifth of that difference. A second search, twice as hard and from another seed, ended over 0.05 eV a cell above or below the first in 3 of 78 plain overlayers, and in 33 of 76 rebuilt layers. Those 33 differed by a median 3% of the mean reaction energy (0.04 eV), and four by over 10%. On the same structures and one k-point, VASP differed from our DFT code by a mean 0.7% in both 173 reaction energies (0.01 eV) and 100 removal energies (0.03 eV).", "lowest_structure_in_r²SCAN+rVV10": "The added atoms lie on the surface, and break none of its back bonds.", "reaction_energies_eV (negative is downhill)": [{"reaction": "1/2 F₂(g) → F(surface)", "mean_from_the_starting_surface": {"r²SCAN+rVV10": -4.74, "RPBE": -4.07, "rev-vdW-DF2": -4.32, "HSE06": -4.5}, "methods_on_its_sign": "they agree", "mean_from_4_to_8_in_the_cell": {"r²SCAN+rVV10": -4.72, "RPBE": -4.03, "rev-vdW-DF2": -4.26, "HSE06": -4.49}}, {"reaction": "F(g) → F(surface)", "mean_from_the_starting_surface": {"r²SCAN+rVV10": -5.6, "RPBE": -5.05, "rev-vdW-DF2": -5.5, "HSE06": -5.27}, "methods_on_its_sign": "they agree"}, {"reaction": "HF(g) → F(surface) + 1/2 H₂(g)", "mean_from_the_starting_surface": {"r²SCAN+rVV10": -1.93, "RPBE": -1.37, "rev-vdW-DF2": -1.61, "HSE06": -1.59}, "methods_on_its_sign": "they agree"}], "taking_off_an_atom": {"about": "The energy to take one atom of the surface into the gas, alone or with ligands from within 5 Å. PET-MAD-S ranked up to 12 unlike atoms that have enough within that reach, mostly with only their own and the nearest others, and DFT relaxed what the easiest of those left behind. That had no further search, so each value is an upper bound on its reaction's energy in this cell. A lone atom was taken from a modified site. Bonds and moves are net changes, since a like atom can drop into the hole. Only these products were tried.", "from_this_surface": [{"leaves_as": "SiF(g)", "its_unpaired_electrons_in_r²SCAN+rVV10": 1, "energy_eV": {"r²SCAN+rVV10": 5.19, "RPBE": 3.25, "rev-vdW-DF2": 3.97, "HSE06": 4.52}, "methods_on_the_sign": "they agree", "bonds_cut": {"C–Si": 3}, "net_bonds_gained_by_the_rest": {"Si–Si": 1, "C–C": 2, "C–Si": -2}, "its_ligands": "It had 1 of its 1 ligand already.", "atoms_tried": 4, "largest_move_of_the_rest_Å": 2.27}, {"leaves_as": "SiF₄(g)", "its_unpaired_electrons_in_r²SCAN+rVV10": 0, "energy_eV": {"r²SCAN+rVV10": 4.05, "RPBE": 1.77, "rev-vdW-DF2": 2.51, "HSE06": 3.1}, "methods_on_the_sign": "they agree", "bonds_cut": {"Si–F": 3, "C–Si": 3}, "net_bonds_gained_by_the_rest": {"C–C": 2, "Si–Si": 1, "C–Si": -2}, "its_ligands": "It had 1 of its 4 ligands, and took 3 from other atoms.", "atoms_tried": 4, "largest_move_of_the_rest_Å": 2.38}, {"leaves_as": "CF₄(g)", "its_unpaired_electrons_in_r²SCAN+rVV10": 0, "energy_eV": {"r²SCAN+rVV10": 9.84, "RPBE": 7.37, "rev-vdW-DF2": 8.26, "HSE06": 8.75}, "methods_on_the_sign": "they agree", "bonds_cut": {"Si–F": 4, "C–Si": 3}, "net_bonds_gained_by_the_rest": {"Si–Si": 1}, "its_ligands": "It had none of its 4 ligands, and took 4 from other atoms.", "atoms_tried": 2, "largest_move_of_the_rest_Å": 0.45}], "from_the_starting_surface": [{"leaves_as": "Si(g)", "its_unpaired_electrons_in_r²SCAN+rVV10": 2, "energy_eV": {"r²SCAN+rVV10": 7.31, "RPBE": 6.17, "rev-vdW-DF2": 6.78, "HSE06": 7.17}, "methods_on_the_sign": "they agree", "bonds_cut": {"C–Si": 3}, "net_bonds_gained_by_the_rest": {"C–C": 2, "C–Si": -2}, "atoms_tried": 3, "largest_move_of_the_rest_Å": 2.42, "with_the_rest_in_its_lowest_known_form": {"about": "Another calculation reached a lower structure of the remaining atoms, by taking SiS off the surface with added S (1 in the cell). Getting there from this one may take several hops, which weren't calculated.", "energy_eV": {"r²SCAN+rVV10": 7.08, "RPBE": 5.91, "rev-vdW-DF2": 6.54, "HSE06": 6.98}}}]}, "the_modified_layer": {"about": "All in r²SCAN+rVV10, as means over each group. For the surface's own atoms, two numbers are the values before and after the modification. Bonds are judged by distance. A back bond joins two of the starting surface's atoms, other than H and terminal groups, and counts as broken once it's 25% longer or another atom has gone into it. ICOHP (more negative for a stronger covalent bond, and not a bond energy) and the bond order ICOBI come from our DFT code's own, still provisional projection, and compare only between bonds of the same elements. Bader's charges are left out where their basins are in doubt. Löwdin's depend on the projection, and show only trends.", "added_atoms": [{"atoms": "8 F, bonded to 1 Si", "height_over_those_Å": 1.29, "Bader_charge_e": -0.87, "Löwdin_charge_e": -0.46, "F–Si": {"length_Å": 1.59, "ICOHP_eV": -8.88, "ICOBI": 0.68}}], "lowest_and_highest_added_atom_over_the_starting_top_Å": [1.28, 1.28], "mean_distance_to_the_nearest_like_added_atom_Å": {"F": 3.15}, "the_surface's_atoms": [{"atoms": "8 Si, bonded to 1 F of the added atoms", "rise_Å": 0.24, "Bader_charge_e": [2.75, 3.07], "change_of_Löwdin_charge_e": 0.25, "size_of_the_Hirshfeld_moment_μB": [0, 0.13], "back_bonds_an_atom": {"before": 3.0, "kept": 3.0}, "kept_back_bonds": {"to": "C", "length_Å": [1.792, 1.848], "ICOHP_eV": [-8.54, -7.68], "ICOBI": [1.036, 0.833]}}], "broken_back_bonds_in_the_cell": 0, "the_cell's_net_and_summed_absolute_moments_μB": {"after": [8.0, 8.0]}}, "levels_eV": {"about": "The edges are the highest filled and lowest empty levels on the mesh, from the vacuum over the top face. The whole slab's are often states of its untreated back, so the upper half's take only levels with a third or more of their weight above about the starting slab's middle, and can jump by 1 eV or more as a level crosses that share. They are a thin slab's, which may be surface states, and aren't the bulk's ionisation energy or electron affinity.", "edges": {"r²SCAN+rVV10": {"before": {"whole_slab": [-5.64, -4.63], "upper_half": [-5.64, -4.63]}, "after": {"whole_slab": [-6.81, -5.9], "upper_half": [-7.19, -5.9]}}, "HSE06": {"before": {"whole_slab": [-5.95, -4.39], "upper_half": [-5.95, -4.39]}, "after": {"whole_slab": [-7.21, -5.66], "upper_half": [-7.61, -5.66]}}}, "rise_of_the_vacuum_level_over_the_held_atoms'_potential": {"r²SCAN+rVV10": 1.04, "RPBE": 1.17, "rev-vdW-DF2": 1.18, "HSE06": 1.11}}, "other_structures": {"others_that_r²SCAN+rVV10_relaxed_to_within_0.01_to_0.2_eV_a_cell": 0, "some_with_other_sites_or_bonds (which needn't be the next lowest)": [{"r²SCAN+rVV10_energy_above_this_one_eV_a_cell": 0.28, "added_atoms": "8 F bonded to 1 Si. Broken bonds of the surface's own: 4. New ones: 3."}, {"r²SCAN+rVV10_energy_above_this_one_eV_a_cell": 0.29, "added_atoms": "7 F bonded to 1 Si; 1 F bonded to 2 Si. Broken bonds of the surface's own: 4. New ones: 3."}, {"r²SCAN+rVV10_energy_above_this_one_eV_a_cell": 0.81, "added_atoms": "8 F bonded to 1 Si. Broken bonds of the surface's own: 10. New ones: 10."}]}, "structure": {"about": "Relaxed in r²SCAN+rVV10, in Cartesian Å, and without its 64 deepest atoms.", "cell": [[10.652, 0.0, 0.0], [0.0, 10.068, 0.0], [0.0, 0.0, 29.0]], "added": ["F 6.08 0.54 12.57", "F 4.57 5.57 12.57", "F 0.76 0.54 12.57", "F 9.90 5.57 12.57", "F 7.91 8.02 12.57", "F 2.58 8.02 12.57", "F 8.08 2.98 12.57", "F 2.75 2.98 12.57"], "others": ["Si 5.33 5.03 11.28", "Si 10.65 10.06 11.28", "Si 0.01 5.03 11.28", "Si 5.32 10.06 11.28", "Si 7.13 7.53 11.27", "Si 1.80 7.53 11.27", "Si 3.53 2.50 11.27", "Si 8.85 2.50 11.27", "C 7.02 5.71 11.12", "C 1.69 5.71 11.12", "C 8.97 0.68 11.12", "C 3.64 0.68 11.12", "C 5.45 8.25 11.12", "C 0.13 8.25 11.12", "C 5.21 3.22 11.12", "C 10.53 3.22 11.12", "C 2.68 8.17 9.73", "C 8.01 8.17 9.73", "C 2.65 3.14 9.73", "C 7.97 3.14 9.73", "C 4.44 5.66 9.73", "C 9.77 5.66 9.73", "C 6.22 0.62 9.73", "C 0.89 0.62 9.73", "Si 4.45 7.54 9.73", "Si 6.21 2.51 9.73", "Si 9.78 7.54 9.73", "Si 0.88 2.51 9.73", "Si 2.66 10.05 9.72", "Si 2.68 5.01 9.72", "Si 8.00 5.01 9.72", "Si 7.98 10.05 9.72", "Si 1.78 7.54 8.19", "Si 7.11 7.54 8.19", "Si 3.55 2.51 8.19", "Si 8.87 2.51 8.19", "Si 0.01 5.02 8.19", "Si 10.65 10.06 8.19", "Si 5.32 10.06 8.19", "Si 5.33 5.02 8.19", "C 1.78 5.65 8.18", "C 7.11 5.65 8.18", "C 3.55 0.61 8.18", "C 8.87 0.61 8.18", "C 0.01 8.17 8.17", "C 5.34 8.17 8.17", "C 10.65 3.14 8.17", "C 5.32 3.14 8.17"]}, "run_times": ["r²SCAN+rVV10 relaxation of the starting surface in our DFT code, with other functionals' single points (112 atoms): 855 s on 16 vCPUs (Intel Xeon).", "r²SCAN+rVV10 relaxations of a gas in our DFT code, with other functionals' single points, 8 runs (1 to 5 atoms): 29 to 1,851 s each on 8 vCPUs (AMD EPYC).", "relaxations with the treatment undone, on the learned potential PET-MAD-S (1.6): 20 s on 16 vCPUs (Intel Xeon 6975P-C).", "r²SCAN+rVV10 relaxations of the surfaces that products leave behind, in our DFT code, with other functionals' single points, 2 runs (111 to 118 atoms): 4,092 to 15,022 s each on 16 vCPUs (Intel Xeon).", "HSE06 single points in our DFT code, from r²SCAN+rVV10's states, 2 runs (112 to 120 atoms): 55 to 124 s each on one H100.", "basin hopping on the learned potentials PET-MAD-XS and PET-MAD-S (1.6), 3 runs (120 atoms): 1,709 to 3,085 s each on 16 vCPUs (AMD EPYC, Intel Xeon).", "random changes to structures, with no calculation: 9 s on 4 vCPUs (AMD EPYC).", "relaxations with a learned potential, and not DFT, 5 runs (120 atoms): 2 to 18 s each on one shared H100.", "r²SCAN+rVV10 relaxations of a coverage's candidates in our DFT code, with other functionals' single points, 3 runs (120 atoms): 1,139 to 11,373 s each on 16 vCPUs (AMD EPYC 9755, Intel Xeon, Intel Xeon 6975P-C).", "a look for atoms to remove, on the learned potential PET-MAD-S (1.6): 66 s on 16 vCPUs (AMD EPYC 9755)."]}